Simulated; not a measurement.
{"formula": "HgGeSe", "space_group": "C2/m", "property": "Seebeck coefficient against doping and temperature", "of": {"carriers": "electrons"}, "method": {"name": "Boltzmann equation at a constant relaxation time, on r²SCAN's bands with spin–orbit coupling and without rVV10", "program": "The DFT code and BoltzTraP2 26.3.1", "known_error": "In our tests on six undoped semimetals at 300 K, it had the wrong sign in four, and missed the measured coefficients by 9 to 177 μV/K. In later tests with the DFT code on ScAs and WSi₂, whose bands overlap by over 1 eV, it had the right signs, and missed their small coefficients by up to 7 μV/K. Our only test on a doped crystal whose bands overlap by over 0.1 eV in r²SCAN was Cu₃SbSe₄, which is really a semiconductor, and there it missed measured coefficients by up to 340 μV/K. Our checks add no k-points between the lines that a note describes, so a value can occasionally be off by several times what they show, above all where many bands cross near an edge, as in a supercell."}, "notes": ["Each mass is that of one parabolic band with as many electrons and the same conductivity or Seebeck coefficient. Those are of the electrons alone, and count the undoped crystal's own among them.", "The values without an axis are for grains of all orientations side by side. In so low a symmetry the axes are the conductivity's principal ones, which are found anew at each doping and temperature.", "While one sign of carrier conducts, the coefficient depends on how the relaxation time changes with energy, and not on its length. The second set of values has scattering in proportion to the density of states, which in doped crystals missed measurements by more, nearly always falling short, and sometimes had the wrong sign. Among undoped semimetals it had the measured sign in CoSi, NbP, NbAs, TaAs and ScAs, but on r²SCAN's bands not in Fe₂VAl.", "Doping only moves the Fermi level in the static crystal's bands, which is crude at 10²¹ per cm³. Phonon drag and polarons are left out, and whether the crystal can be so doped or so heated isn't calculated."], "caution": "Some of these results are doubtful; see the notes after them.", "structure": {"cell": {"a": 17.924, "b": 3.582, "c": 5.022, "beta": 87.39}, "sites": [["Hg", "4i", 0.0407, 0, 0.2373], ["Ge", "4i", 0.3288, 0, 0.6037], ["Se", "4i", 0.1851, 0, 0.7471]], "relaxed_in": "r²SCAN+rVV10", "starting_structure": "a calculated one from the Alexandria database"}, "values": {"net_doping_per_cm3": [1e+18, 1e+19, 1e+20, 1e+21], "seebeck_coefficient_microvolt_per_K": {"300 K": [-19, -19, -20, -20], "600 K": [-31, -32, -35, -39], "900 K": [-40, -40, -44, -55]}, "seebeck_coefficient_with_scattering_by_density_of_states_microvolt_per_K": {"300 K": [23, 22, 14, -4], "600 K": [25, 25, 22, -7], "900 K": [23, 23, 22, -3]}, "seebeck_coefficient_by_axis_microvolt_per_K": {"best conducting": {"300 K": [-22, -22, -22, -21], "600 K": [-39, -39, -41, -40], "900 K": [-53, -53, -56, -57]}, "second": {"300 K": [-1, -1, -2, -29], "600 K": [3, 2, 0, -54], "900 K": [8, 8, 5, -75]}, "third": {"300 K": [-39, -39, -43, -5], "600 K": [-55, -56, -62, -14], "900 K": [-63, -64, -71, -23]}}, "conductivity_over_relaxation_time_1e18_per_ohm_m_s": {"300 K": [63, 63, 67, 110], "600 K": [65, 65, 68, 110], "900 K": [67, 68, 71, 110]}, "conductivity_over_relaxation_time_by_axis_1e18_per_ohm_m_s": {"best conducting": {"300 K": [120, 120, 130, 210], "600 K": [120, 120, 130, 210], "900 K": [130, 130, 130, 210]}, "second": {"300 K": [43, 43, 44, 57], "600 K": [45, 45, 45, 56], "900 K": [48, 48, 48, 56]}, "third": {"300 K": [22, 22, 25, 48], "600 K": [24, 25, 27, 49], "900 K": [27, 28, 30, 51]}}, "undoped_seebeck_coefficient_microvolt_per_K": {"300 K": -19, "600 K": -31, "900 K": -40}, "undoped_seebeck_coefficient_with_scattering_by_density_of_states_microvolt_per_K": {"300 K": 23, "600 K": 25, "900 K": 23}, "undoped_seebeck_coefficient_by_axis_microvolt_per_K": {"best conducting": {"300 K": -22, "600 K": -39, "900 K": -53}, "second": {"300 K": -1, "600 K": 3, "900 K": 8}, "third": {"300 K": -39, "600 K": -55, "900 K": -63}}, "undoped_conductivity_over_relaxation_time_1e18_per_ohm_m_s": {"300 K": 63, "600 K": 65, "900 K": 67}, "undoped_conductivity_over_relaxation_time_by_axis_1e18_per_ohm_m_s": {"best conducting": {"300 K": 120, "600 K": 120, "900 K": 130}, "second": {"300 K": 43, "600 K": 45, "900 K": 48}, "third": {"300 K": 22, "600 K": 24, "900 K": 27}}, "undoped_carriers_of_each_sign_per_cm3": {"300 K": 2.6e+20, "600 K": 2.8e+20, "900 K": 3.2e+20}, "fermi_level_above_the_conduction_band_bottom_eV": {"300 K": [0.22, 0.22, 0.24, 0.4], "600 K": [0.2, 0.21, 0.23, 0.39], "900 K": [0.19, 0.19, 0.21, 0.38]}, "conductivity_mass_in_electron_masses": {"300 K": [0.25, 0.25, 0.26, 0.33], "600 K": [0.27, 0.27, 0.28, 0.34], "900 K": [0.29, 0.29, 0.3, 0.36]}, "seebeck_mass_in_electron_masses": {"300 K": [0.88, 0.89, 0.94, 1.1], "600 K": [0.91, 0.91, 0.94, 1.1], "900 K": [0.95, 0.96, 0.98, 1.1]}, "highest_power_factor_over_relaxation_time_1e10_W_per_m_K2_s": {"300 K": 4.2, "600 K": 16, "900 K": 32}, "doping_at_that_power_factor_per_cm3": {"300 K": 1e+21, "600 K": 1e+21, "900 K": 1e+21}, "seebeck_coefficient_at_that_power_factor_microvolt_per_K": {"300 K": -20, "600 K": -39, "900 K": -55}, "overlap_of_these_bands_eV": 0.61}, "ground_state": {"method": "r²SCAN+rVV10", "program": "dft", "energy_above_hull_meV_per_atom": 131, "magnetic_order": "none"}, "notes_on_the_results": {"notes": ["The undoped crystal's own electrons and holes change the coefficient by 10 μV/K or more up to 10²¹ per cm³ at 300 K, up to 10²¹ at 600 K and up to 10²¹ at 900 K, and the second set's often at heavier doping and lower temperature too. Those values hang on the overlap, and on giving electrons and holes the same relaxation time. r²SCAN can close a real gap. HSE06 gives these bands no gap.", "The bands have an overlap of 0.61 eV, against an overlap of 0.56 eV without spin–orbit coupling. A narrow gap or an overlap can change much with the method, and these results with it.", "Within 0.3 eV of their bottom, the conduction bands have minima at a point near k = (0.17, 0, 0.29) (2 valleys) and at a point near k = (0.01, 0.51, 0) (2 valleys, 0.19 eV higher). Here k is in the reciprocal axes of the conventional cell. Valleys with a barrier of under 15 meV between them count as one. Where two bands cross, the interpolation can make the crossing look like a valley.", "The sums count the calculated bands' states within 1.2 eV of the band edges, with BoltzTraP2's limit on the Fermi function's argument (fd._FD_XMAX) set to 60. For the second set, our script finds the mean squared velocity at each energy in bins of 0.005 meV, on up to eight randomly shifted k-meshes.", "BoltzTraP2 interpolated the bands from 2,344 k-points that symmetry leaves distinct, and misses further points near the edges by about 1 meV. The crystal's lattice planes lie up to 9.0 Å apart, so each k-point near a band edge was put on a line of 16 across the zone, at right angles to those planes. As a check, the sums were repeated with lines of half as many, and with a Fourier series that is smoother from one line to the next, and on a coarser mesh of the interpolated bands, each time with other random shifts. That changes the given tables of Seebeck coefficients and conductivities by 1% or less, with a coefficient's size taken as at least 86 μV/K and at most 500.", "If the real crystal has a gap, even HSE06 may leave it too narrow or closed, since the structure was relaxed without one, which can move the bonds that set it.", "The undoped values hang on the overlap, and the coefficient above all on the assumption that electrons and holes have the same relaxation time. At 300, 600 and 900 K the two sets disagree even in its sign, so the bands alone don't settle it.", "The highest power factor is sought among the dopings of 10¹⁷ to 10²¹ per cm³ that give the coefficient the carriers' own sign, and leave the Fermi level within 0.5 eV of the overlap. At 300, 600 and 900 K it is still rising at one of those limits. At 300, 600 and 900 K its coefficient is under 100 μV/K in size, so the carriers' own conduction of heat would leave a poor thermoelectric.", "The remaining notes are on the crystal's structure and ground state.", "The crystal's relaxation moved far from the starting structure.", "The crystal's strongest bonds, judged by their lengths, formed chains before its relaxation, and now form a three-dimensional network.", "Another structure of this formula, one from Alexandria in space group P2_1/m, lies 59 meV per atom below the crystal."]}, "run_times": {"this_property": ["r²SCAN single point, 2 runs (6 atoms): 5 s (60 k-points) and 44 s (560 k-points) on 4 vCPUs.", "r²SCAN single point with band energies, 2 runs (6 atoms, 288 k-points): 20 s (bands at 404 k-points) and 35 s (bands at 1,263 k-points) on 16 vCPUs (Intel Xeon).", "r²SCAN single point with band energies, 2 runs (6 atoms, 288 k-points): 17 s (bands at 15 k-points) and 28 s (bands at 24 k-points) on 4 vCPUs (Intel Xeon).", "r²SCAN+SOC single point with band energies, 3 runs (6 atoms, 336 k-points): from 39 s (bands at 86 k-points) to 61 s (bands at 306 k-points) on 16 vCPUs (Intel Xeon), summing to 2.6 min.", "r²SCAN+SOC single point with band energies, 7 runs (6 atoms, 336 k-points): from 1.8 min to 6.1 min (both of those: bands at 248 k-points) on 4 vCPUs (Intel Xeon), summing to 26 min.", "BoltzTraP2, band interpolation and Boltzmann transport, 4 runs (6 atoms, 5 bands): from 21 s (1,938 irreducible k-points) to 39 s (2,344 irreducible k-points) on 4 vCPUs, summing to 2.0 min.", "BoltzTraP2, band interpolation and search for valleys (6 atoms, 5 bands, 615 irreducible k-points): 6 s on 4 vCPUs (AMD EPYC).", "Together these used 2.9 vCPU-hours."]}}